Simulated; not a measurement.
{"formula": "Ag3NbSe4", "space_group": "P-43m", "property": "lattice thermal conductivity", "of": {"temperature_K": 600}, "method": {"name": "the phonons' Boltzmann equation with three-phonon, four-phonon and isotope scattering, and wave-like tunnelling between branches, on forces from r²SCAN+rVV10", "program": "The DFT code, phono3py 4.13 and FourPhonon 1.3, with our own scripts for the force constants", "known_error": "In our test of r²SCAN near 300 K on 7 crystals with such strongly damped phonons, it was typically a factor of 1.4 from the measured value, and mostly too low."}, "notes": ["The crystal is taken as perfectly ordered, and any mixing of its elements on one kind of site, as in a solid solution, would usually lower the conductivity, and greatly if their masses differ widely.", "The conductivity is a mean over directions, for the perfect lattice as it is at 0 K, whether or not that survives to this temperature.", "The force constants were fitted to the forces in 78 randomly displaced supercells, with Born charges found by perturbation theory with r²SCAN.", "The strongest bonds set the cubic forces' share, which says little of a loosely held atom.", "The carriers' medians are weighted by the heat that each mode carries, and that of the free path needn't be the product of the other two. These medians follow whichever modes still carry the heat, so more scattering can raise them.", "Branches are counted from the lowest at each wavevector.", "The phonons' mesh has 1,331 wavevectors, and a listed mode's share of the heat is that of all its equivalent wavevectors together. The modes nearest Γ also stand for the longer waves that the mesh misses, so their shares, and those of the lowest frequencies, depend on the mesh. The four-phonon rates are sampled at random, so the lifetime and share of a mode that is scattered mostly that way can be far off.", "Tunnelling between branches is in the conductivity, and is left out of the shares of the heat and of the medians.", "Wavevectors q are in the reciprocal axes of the conventional cell.", "The remaining notes are on the crystal's structure and ground state.", "r²SCAN+rVV10 puts Cu's and Ag's filled d levels too high, so such a compound's gap is typically 0.6 to 1.1 eV too narrow, and can close."], "caution": "Some of these results are doubtful; see the notes after them.", "structure": {"cell": {"a": 6.126}, "sites": [["Ag", "3c", 0, 0.5, 0.5], ["Nb", "1b", 0.5, 0.5, 0.5], ["Se", "4e", 0.2658, 0.2658, 0.2658]], "relaxed_in": "r²SCAN+rVV10", "starting_structure": "a calculated one, made by putting other elements into a structure from the Materials Project or the Crystallography Open Database and relaxing it with the learned potential PET-OMat"}, "values": {"conductivity_W_per_m_K": 0.71, "isotopically_pure_conductivity_W_per_m_K": 0.71, "conductivity_in_100_nm_grains_W_per_m_K": 0.56, "frequency_below_which_heat_is_carried_in_100_nm_grains_cm-1": {"50%": 22, "90%": 53}, "percent_of_heat_by_the_lowest_three_branches_in_100_nm_grains": 71, "lattice_thermal_diffusivity_mm2_per_s": 0.5, "isochoric_heat_capacity_MJ_per_m3_K": 1.42, "heat_carriers": {"median_free_path_nm": 16, "median_speed_km_per_s": 1.3, "median_lifetime_ps": 11, "percent_of_heat_capacity_that_carries_half_the_heat": 0.89}, "frequency_below_which_heat_is_carried_cm-1": {"50%": 19, "90%": 49}, "percent_of_heat_by_frequency_cm-1": {"0 to 10": 15, "10 to 20": 36, "20 to 30": 22, "30 to 40": 7, "40 to 50": 10, "50 to 60": 6, "over 60": 4}, "percent_of_heat_by_branch": {"1": 27, "2": 29, "3": 21, "4": 6, "5": 6, "6": 6, "7 to 24": 4}, "modes_that_carry_the_most_heat": [{"branch": 3, "at": "q = (1/11, 1/11, 0)", "equivalent_wavevectors": 12, "frequency_cm-1": 18, "speed_km_per_s": 2.5, "lifetime_ps": 24, "percent_of_heat": 6.0}, {"branch": 2, "at": "q = (1/11, 0, 0)", "equivalent_wavevectors": 6, "frequency_cm-1": 5, "speed_km_per_s": 1.0, "lifetime_ps": 220, "percent_of_heat": 5.8}, {"branch": 1, "at": "q = (1/11, 0, 0)", "equivalent_wavevectors": 6, "frequency_cm-1": 5, "speed_km_per_s": 1.0, "lifetime_ps": 220, "percent_of_heat": 5.8}, {"branch": 3, "at": "q = (1/11, 0, 0)", "equivalent_wavevectors": 6, "frequency_cm-1": 15, "speed_km_per_s": 3.0, "lifetime_ps": 24, "percent_of_heat": 5.3}, {"branch": 2, "at": "q = (2/11, 1/11, 0)", "equivalent_wavevectors": 24, "frequency_cm-1": 17, "speed_km_per_s": 2.1, "lifetime_ps": 15, "percent_of_heat": 4.1}, {"branch": 1, "at": "q = (1/11, 1/11, 0)", "equivalent_wavevectors": 12, "frequency_cm-1": 8, "speed_km_per_s": 1.1, "lifetime_ps": 80, "percent_of_heat": 3.8}, {"branch": 2, "at": "q = (1/11, 1/11, 0)", "equivalent_wavevectors": 12, "frequency_cm-1": 13, "speed_km_per_s": 1.8, "lifetime_ps": 20, "percent_of_heat": 2.9}, {"branch": 3, "at": "q = (1/11, 1/11, 1/11)", "equivalent_wavevectors": 8, "frequency_cm-1": 21, "speed_km_per_s": 2.3, "lifetime_ps": 20, "percent_of_heat": 2.7}], "heat_capacity_weighted_anharmonic_linewidth_percent_of_frequency": 7.8, "that_linewidth_without_four_phonon_scattering_percent": 3.4, "cubic_forces_at_classical_thermal_displacements_percent_of_harmonic": 29, "four_phonon_percent_of_heat_carrying_phonons_scattering": 48, "tunnelling_percent_of_conductivity": 14}, "ground_state": {"method": "r²SCAN+rVV10", "program": "dft", "energy_above_hull_meV_per_atom": 23, "magnetic_order": "none"}, "notes_on_the_results": {"notes": ["The conductivity would be 121% higher without four-phonon scattering, and unchanged in the relaxation-time approximation. The rise without four-phonon scattering is more than those collisions' share suggests, partly since it rests on modes with little other scattering, which are sampled coarsely.", "Our own correction for the longest sound waves, which phono3py's mesh samples poorly, gives 11% of the conductivity.", "The grains' walls are taken to scatter every phonon. The conductivity in grains includes 0.10 W/(m K) of tunnelling, which was calculated again with the walls' scattering added to the modes' widths.", "Tunnelling isn't calculated again for the mean values without four-phonon scattering and with one isotope of each element, but is held at 0.10 W/(m K).", "By the fitted force constants, the lowest optical mode at Γ is 35 cm⁻¹, with 73% of its kinetic energy on Ag and 27% on Se; and the lowest mode of the waves that double the cell, at M, is 14 cm⁻¹, with 66% of its kinetic energy on Ag and 34% on Se. Under 40 cm⁻¹ the fit can be off by tens of cm⁻¹, and can hide a weak instability. A mode can be low because its atoms are heavy, so these shares needn't show which atom is held most loosely.", "At 600 K its phonons are strongly damped. Heat then also shifts their frequencies, which is left out, and can change the value by a third or more.", "A separate calculation of its harmonic spectrum, by frozen waves, found no imaginary mode at its own wavevectors."]}, "run_times": {"this_property": ["Drawing of randomly displaced supercells: 1 s on 4 vCPUs (Intel Xeon).", "r²SCAN+rVV10 single point, 66 runs: from 7 s (32 atoms, 2×2×2 k-mesh) to 43 s (40 atoms, 2×2×2 k-mesh) on 16 vCPUs, summing to 16 min.", "r²SCAN+rVV10 single point, 16 runs: from 15 s (24 atoms, 2×2×2 k-mesh) to 29 s (32 atoms, 6 k-points) on 4 vCPUs (AMD EPYC), summing to 5.8 min.", "r²SCAN DFPT permittivity and Born charges with their ground state (8 atoms, 5×5×5 k-mesh, further k-points of its own for the field's response): 16 s on 16 vCPUs (AMD EPYC).", "phono3py and FourPhonon, phonon Boltzmann transport with three-phonon scattering and randomly sampled four-phonon processes, after a fit of force constants to given forces (8 atoms, 1,331 three-phonon q-points): 71 s on 16 vCPUs (AMD EPYC).", "Together these used 5.1 vCPU-hours."]}}